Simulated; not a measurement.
{"formula": "La2Fe12P7", "space_group": "Pm", "property": "orbital make-up of the electronic states", "method": {"name": "r²SCAN, with Löwdin's projections of the states", "program": "our DFT code", "known_error": "In our tests on 61 crystals, our DFT code and VASP agreed within 0.05 eV on a centre and 1 point on a share nine times in ten, but another choice of orbitals often changes a share by 10 to 60% of itself, and typically moves a centre by 0.1 eV, or by 0.3 for an early metal's d and 0.7 for a metal's p."}, "notes": ["Our DFT code projects the states on free atoms' orbitals, made orthogonal by Löwdin's method, and our own script averages over energy, so counts and shares are approximate.", "A shell's centre is the mean energy of the middle 80% of its filled states, over all its element's atoms, and its marks are the means around their 10% and 90% points. Its count includes its share of the bonds, so a formally empty shell has one too.", "Energies are from the Fermi level, and states are counted down to −12 eV, or −17 for La 5d and P 3p. A shell may have gaps between its marks, so its centre is a mean and needn't be a level. Weight in a distant band can pull a mark far out, and the centre too.", "Densities of states are of both spins, and are converged to about 5%, except beside narrow peaks and in dips. Those at the Fermi level are averaged over about 0.1 eV, so beside a steep edge they take in its tail.", "The rest of the states lies in shells that aren't named, such as most elements' outer s, or in no orbital, as between the atoms. Most metals' empty p shells aren't projected on, so their neighbours' counts and shares take in part of that weight.", "The d shell of La is wide enough to take in part of the neighbours' states, so its weight in the filled states and at the Fermi level can be too high.", "The f shell of La is empty in the free atom, so its count is mixed in from other states, and its weight in the filled states and at the Fermi level depends much on the projection.", "The remaining notes are on the crystal's structure and ground state.", "r²SCAN puts the magnetic metals Cr, Fe and Co too low in energy beside many of their compounds, so one that has been made can seem unstable, most of all where that element is among its competing phases.", "r²SCAN can give a metal moments that are too large, or that the real one lacks, and can choose the wrong order."], "caution": "The crystal's structure or ground state is in some doubt; see the notes after the results.", "values": {"filled_shells": {"La 5d": {"electrons_per_atom": 2.6, "centre_eV": -3.58, "lower_mark_eV": null, "upper_mark_eV": -0.8}, "La 4f": {"electrons_per_atom": 0.3, "centre_eV": -2.26, "lower_mark_eV": -5.7, "upper_mark_eV": -0.4}, "Fe 3d": {"electrons_per_atom": 6.8, "centre_eV": -2.9, "lower_mark_eV": -5.3, "upper_mark_eV": -0.9}, "P 3p": {"electrons_per_atom": 3.9, "centre_eV": -5.0, "lower_mark_eV": -7.0, "upper_mark_eV": -1.9}}, "states_at_the_fermi_level_per_eV_per_atom": 0.47, "mean_states_per_eV_per_atom_in_ranges_from_the_fermi_level": {"−1.5 to 0 eV": 0.68, "−0.3 to 0 eV": 0.41, "0 to 0.3 eV": 0.57, "0 to 1.5 eV": 0.86}, "shares_at_the_fermi_level_percent": {"Fe 3d": 77, "P 3p": 9, "La 5d": 6, "La 4f": 1, "the rest": 7}, "states_at_the_fermi_level_per_eV_per_atom_of_its_element": {"La 5d": 0.29, "La 4f": 0.067, "Fe 3d": 0.64, "P 3p": 0.12}}, "structure": {"cell": {"a": 9.376, "b": 3.663, "c": 9.564, "beta": 119.26}, "sites": [["La", "1a", 0, 0, 0], ["La", "1b", 0.3311, 0.5, 0.6591], ["Fe", "1a", 0.0884, 0, 0.3731], ["Fe", "1a", 0.2852, 0, 0.8959], ["Fe", "1a", 0.3998, 0, 0.2158], ["Fe", "1a", 0.6202, 0, 0.703], ["Fe", "1a", 0.7697, 0, 0.172], ["Fe", "1a", 0.8194, 0, 0.6065], ["Fe", "1b", 0.0562, 0.5, 0.7612], ["Fe", "1b", 0.2352, 0.5, 0.2847], ["Fe", "1b", 0.5615, 0.5, 0.1395], ["Fe", "1b", 0.5835, 0.5, 0.4682], ["Fe", "1b", 0.708, 0.5, 0.9426], ["Fe", "1b", 0.8863, 0.5, 0.4253], ["P", "1a", 0.0689, 0, 0.6149], ["P", "1a", 0.3804, 0, 0.4457], ["P", "1a", 0.5528, 0, 0.9227], ["P", "1a", 0.6734, 0, 0.3416], ["P", "1b", 0.2693, 0.5, 0.0414], ["P", "1b", 0.7922, 0.5, 0.7446], ["P", "1b", 0.9382, 0.5, 0.2092]], "relaxed_in": "r²SCAN", "starting_structure": "a calculated one from the Alexandria database"}, "ground_state": {"method": "r²SCAN", "program": "our DFT code", "energy_above_hull_meV_per_atom": 91, "magnetic_order": "ferrimagnetic"}, "notes_on_the_results": {"notes": ["Part of La 5d lies far down, among the s bands, which pull its lower mark down to −10.0 eV, so that isn't given as a value.", "Within 1.5 eV of the Fermi level the density of states, per eV and atom and averaged over about 0.1 eV, is highest (1.07) at +0.90 eV. Within 1.5 eV of the Fermi level it is lowest (0.37) at −0.15 eV.", "The remaining notes are on the crystal's structure and ground state.", "The crystal's relaxation began in space group P-6 with 21 atoms in the primitive cell, and didn't keep that symmetry.", "A non-collinear magnetic order, of which none was calculated, is likely to be lower."]}, "run_times": {"this_property": ["Our DFT code, r²SCAN single point with density of states (21 atoms, 250 k-points, 1,152-point k-mesh for the density of states, spin-polarised): 22 min on 16 vCPUs (Intel Xeon)."]}}